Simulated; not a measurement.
{"film": "amorphous Al₃O₃N", "gas": "HCl", "bond": "Al–O", "reaction": "Al–O + HCl → Al–Cl + H–O", "method": "Plane-wave PAW DFT in VASP 6.6.1, at Γ, in fixed periodic cells with one molecule and no spin. The learned potential PET-MAD, with D3(BJ), proposed paths from each bond's roomiest sides, chose the bonds that DFT repeats, and chose the optimiser's steps. r²SCAN+rVV10 converged every minimum and saddle on its own forces at 400 eV, and relaxed down both sides of each saddle. Vibrations, and the energies that an outcome or a doubt quotes, are also at those settings. The other energies are single points at those structures, at 600 eV and with harder PAW datasets for most non-metals, in r²SCAN+rVV10, r²SCAN, rev-vdW-DF2 and PBE0-D3(BJ), of which the last three may prefer other structures. The top and the products were also tried as a triplet and with opposed spins, in r²SCAN+rVV10.", "cells": "The film is modelled by 6 periodic cells, with no surface, which were chosen from 12 for a low energy and a wide gap. First the learned potential PET-MAD-S 1.6 quenched them from the melt at a median of about 60 K/ps, with springs to keep hot anions from pairing. r²SCAN, in an earlier build of our DFT code, then aged each by keeping whichever of over 100 local disturbances lowered it, and r²SCAN+rVV10 relaxed it to zero stress. This record uses 3 of them, with their atoms relaxed again in VASP.", "atoms_in_a_cell": {"Al": 48, "N": 16, "O": 48}, "check_against_measurements": "These reactions missed our check against the literature, which is thin, and covers only H₂O and H₂ at Si–O, Ge–O, Si–Si and Si–N. With zero-point energies, r²SCAN+rVV10's lowest energies of reaction were 0.5 to 1.6 eV under four measured enthalpies, in silica, a sodium silicate and amorphous silicon, with one sign right. That mean error of 1.1 eV, or 530% of their size, misses both our first mark of 35% and the looser 0.3 eV that replaced it. Looking afterwards, we found each measured value between our lowest and typical ones, so these quickly made cells' most strained bonds are probably weaker than those that such measurements see. Only two of three measured orders were right, as H₂ came out harder to free from silicon than from its nitride. Two barriers met their mark of 25% on average, which says little: H₂'s release from silicon was 36% too high, and SiO₂'s typical barrier for H₂O matched a value that a model only extrapolates from the growth of cracks.", "known_errors": "In 14 such reactions of small molecules, all four functionals put the top too low against CCSD(T), by 0.16 to 0.23 eV on average (12 to 18%). So their agreement doesn't bound the error, and a rate may be 10³ to 10⁴ times too high at 25 °C, though tunnelling would raise the true one. Their energies of reaction were 0.03 to 0.05 eV off (4 to 8%). At 26 bonds in films, none of them a sulphide or selenide, our second DFT code agreed in r²SCAN+rVV10 to about 0.01 eV (1 to 2%). So did a 2×2×2 mesh, but for In₂O₃ and silicon's Si–Si, where it was 0.05 to 0.08 eV higher (3 to 13%). The search can miss the molecule's lowest pose near a bond, which leaves a barrier too low. The rest is by the learned potential. In a cell twice as wide, tops moved by 0.05 eV on average (3%) and products by 0.08 eV (13%), mostly down. The choice of random bonds leaves a typical value unsure by about 0.2 eV (11% of a top, and 27% of an energy of reaction), and a lowest value depends on these cells' few most strained bonds. The search is less sure in a film with a metal. In three of six such cases, twice the effort found a top or products 0.3 to 0.4 eV lower (about half the lowest values' mean size). It moved medians by up to 0.4 eV (45% of their mean size) for H₂O, and by up to 1.9 eV (160%) for HBr in Al₂O₃, so a large molecule's typical values in a dense film mean little.", "definitions": "The molecule H–Y splits across one of the film's bonds M–X, to give M–Y and X–H. Here M is Al, X is O, and Y is the molecule's Cl. At a metal, Y usually ends among several cations, of which M is only one and needn't be the nearest, so a film's different bonds can give much the same products. Energies over the free gas include the strain of making room in a cell of fixed volume, which a surface would spare, and which can outweigh the bonds' own energies in a dense film or for a large molecule. The molecule reacts alone, inside the film. A second molecule, a surface, a charge or a radical can lower the barrier greatly. Other reactions, as where H goes to an atom that isn't bonded to M, weren't searched, and may be easier or end lower. These products too may lie lower once they have moved further apart. The top is the path's highest saddle, and the barrier counts from the lowest minimum found before it, which is usually the intact molecule near the bond or bound to M. Its way through the film to that minimum isn't included, and may be the slower step. The potential also proposed other forms of the molecule and of the products near the path's two ends, and the ways between those and the path weren't followed. The energy of reaction is that of the products' lowest form found. Where the film relaxed lower once the gas was taken away, energies count from that. Rates are for one bond, by harmonic transition-state theory, with no tunnelling or back reaction. Only the molecule, M, X and X's own H vibrate, none more softly than 60 cm⁻¹. A prefactor goes with the barrier as given, and so holds the zero-point term. The rate at 1 bar is the rate once there times the chance that a molecule is there, in equilibrium with an ideal gas, and free energies have each gas at 1 bar. The film needn't last at these temperatures.", "search": "The cells have 436 such bonds. The potential searched 24 at random, and 24 more whose tops or products were their cell's lowest in a quicker look at the rest. At the random ones it found products that didn't last at 9, the molecule falling apart once it was put there at 8, the molecule splitting at another bond first at 5 and a saddle at 2. Those counts aren't DFT's.", "summary_eV": {"the lowest top over the free gas": {"note": "Of the 6 bonds studied, the molecule falls apart with no barrier once it's put there at 5. The lowest start with no barrier lies about 1.9 eV over the free gas, in r²SCAN+rVV10. By the potential, the molecule splits at another bond first at 5 of 24 random bonds, so it may have easier ways to react."}, "the barrier at the bond with the lowest top": {"note": "Of the 6 bonds studied, the molecule falls apart with no barrier once it's put there at 5. By the potential, the molecule splits at another bond first at 5 of 24 random bonds, so it may have easier ways to react."}, "the lowest energy of reaction": {"r²SCAN+rVV10": 0.11, "r²SCAN": 0.46, "rev-vdW-DF2": 0.39, "PBE0-D3(BJ)": -0.11, "note": "M and X stay bonded."}, "a typical top over the free gas": {"note": "Of the 3 typical bonds studied, the molecule falls apart with no barrier once it's put there at 2."}, "a typical barrier": {"note": "None is given at a metal, where it would mostly measure dragging a bound molecule from another cation to a crowded bond."}, "a typical energy of reaction": {"r²SCAN+rVV10": 2.52, "r²SCAN": 2.88, "rev-vdW-DF2": 2.64, "PBE0-D3(BJ)": 2.19, "note": "It's over 3 bonds. The potential found a path of this reaction's own at only 10 of 24 random bonds. M and X stay bonded at 3 of them."}}, "methods_agree_on": {"the sign of the lowest energy of reaction": false, "the sign of a typical energy of reaction": true, "the order of their energies of reaction": true}, "bonds": [{"cell": 1, "atoms_M_and_X": [24, 111], "chosen_for": "a low top", "outcome": "Once put beside the bond, the molecule falls apart with no barrier. It was let go from a structure that the potential had relaxed with the molecule held together, which is no minimum, and which r²SCAN+rVV10 at 400 eV puts about 1.9 eV over the free gas.", "over_the_free_gas_and_the_bare_film_eV": {"products": {"r²SCAN+rVV10": 0.67, "r²SCAN": 1.03, "rev-vdW-DF2": 0.96, "PBE0-D3(BJ)": 0.43}}, "r²SCAN+rVV10": {"zero-point_energies_to_add_eV": {"products": 0.17}, "bare_film": {"M's_neighbours_Å": "O 1.80, O 1.83, O 1.89, O 1.95, N 2.00", "X's_neighbours_Å": "Al 1.78, Al 1.83, Al 1.95", "angles_at_X_from_M_degrees": [109, 138], "distances_Å": {"M–X": 1.95}, "Bader_charges": {"M": 2.5, "X": -1.67}, "gap_at_Γ_eV": {"r²SCAN+rVV10": 3.63, "PBE0-D3(BJ)": 5.35}}, "products": {"distances_Å": {"M–X": 2.79, "M–Y": 2.4, "Y–H": 1.89, "X–H": 0.99}, "Bader_charges": {"M": 2.48, "X": -1.54, "Y": -0.82, "H": 0.64}, "Y's_neighbours_Å": "Al 2.40, Al 2.76, Al 2.85", "other_bonds_changed": {"made": {"Al–O": 1}}, "gap_at_Γ_eV": {"r²SCAN+rVV10": 3.91, "PBE0-D3(BJ)": 5.61}}, "atoms_about_M_in_the_products_Å": "Al(M) 0.00 0.00 0.00; O -0.24 1.36 1.13; O -1.74 0.08 -0.47; O 1.58 -0.70 0.54; N 0.92 0.59 -1.59; Cl(Y) -1.08 -1.32 1.69; Al -2.04 1.25 0.88; Al 2.25 -0.58 -1.12; H(H) -0.19 -2.53 0.54; O(X) 0.07 -2.77 -0.38; O 1.74 -2.10 -1.96; Al 1.81 -3.37 -0.68; Al -1.22 -3.67 -1.25; O 2.73 -3.37 0.80; Al 0.08 -2.83 3.68; O -0.54 -3.71 -2.92; O -0.16 -4.19 2.57; O -1.71 -2.48 3.97; Al -1.65 -4.61 1.70; N -1.31 -5.06 -0.03; O 1.42 -5.04 -1.03", "rates": {"25 °C": {"free_energy_of_reaction_eV": 1.29}, "400 °C": {"free_energy_of_reaction_eV": 1.9}, "900 °C": {"free_energy_of_reaction_eV": 2.7}}}}, {"cell": 2, "atoms_M_and_X": [5, 102], "chosen_for": "being typical", "outcome": "The path has one saddle. M and X stay bonded in the products.", "over_the_free_gas_and_the_bare_film_eV": {"before the top": {"r²SCAN+rVV10": 3.55, "r²SCAN": 3.92, "rev-vdW-DF2": 3.57, "PBE0-D3(BJ)": 3.29}, "top": {"r²SCAN+rVV10": 3.64, "r²SCAN": 4.01, "rev-vdW-DF2": 3.66, "PBE0-D3(BJ)": 3.39}, "products": {"r²SCAN+rVV10": 1.96, "r²SCAN": 2.33, "rev-vdW-DF2": 2.09, "PBE0-D3(BJ)": 1.64}}, "barrier_eV": {"r²SCAN+rVV10": 0.09, "r²SCAN": 0.09, "rev-vdW-DF2": 0.1, "PBE0-D3(BJ)": 0.1}, "r²SCAN+rVV10": {"zero-point_energies_to_add_eV": {"before the top": 0.11, "top": 0.06, "products": 0.17}, "top's_imaginary_wavenumber_with_the_rest_of_the_film_held_per_cm": 349, "bare_film": {"M's_neighbours_Å": "O 1.76, N 1.78, O 1.83, N 1.83", "X's_neighbours_Å": "Al 1.76, Al 1.77, Al 1.87", "angles_at_X_from_M_degrees": [93, 137], "distances_Å": {"M–X": 1.76}, "Bader_charges": {"M": 2.43, "X": -1.68}, "gap_at_Γ_eV": {"r²SCAN+rVV10": 3.76, "PBE0-D3(BJ)": 5.47}}, "before the top": {"distances_Å": {"M–X": 1.78, "M–Y": 2.74, "Y–H": 1.29, "X–H": 2.15}, "Bader_charges": {"M": 2.44, "X": -1.67, "Y": -0.39, "H": 0.28}, "Y's_neighbours_Å": "H 1.29, Al 2.74, Al 2.74, Al 2.74, Al 2.76", "gap_at_Γ_eV": {"r²SCAN+rVV10": 3.87, "PBE0-D3(BJ)": 5.58}}, "top": {"distances_Å": {"M–X": 1.82, "M–Y": 2.71, "Y–H": 1.34, "X–H": 1.55}, "Bader_charges": {"M": 2.44, "X": -1.62, "Y": -0.54, "H": 0.39}, "other_bonds_changed": {"made": {"Al–Cl(Y)": 1}}, "gap_at_Γ_eV": {"r²SCAN+rVV10": 3.89, "PBE0-D3(BJ)": 5.59}}, "products": {"distances_Å": {"M–X": 1.9, "M–Y": 2.62, "Y–H": 3.16, "X–H": 0.99}, "Bader_charges": {"M": 2.44, "X": -1.55, "Y": -0.88, "H": 0.65}, "Y's_neighbours_Å": "Al 2.22, Al 2.59, Al 2.62, Al 2.67, Al 2.80", "other_bonds_changed": {"made": {"Al–O": 4, "Al–Cl(Y)": 3}, "parted": {"Al–O": 2}}, "gap_at_Γ_eV": {"r²SCAN+rVV10": 3.94, "PBE0-D3(BJ)": 5.65}}, "atoms_about_M_at_the_top_Å": "Al(M) 0.00 0.00 0.00; N -0.80 0.09 -1.61; O 1.34 1.19 -0.24; O(X) -0.59 1.26 1.16; N 0.52 -1.66 0.63; H(H) -1.57 0.17 1.65; Al 2.19 -1.05 1.09; Al 1.08 1.89 1.57; Cl(Y) -2.53 -0.39 0.89; Al 0.42 1.38 -2.37; O 1.99 0.40 2.11; Al -2.56 0.73 -1.42; Al -0.71 -2.54 1.69; Al -1.99 2.40 1.15; N -3.12 2.18 -0.29; O 1.05 3.58 1.01; O -2.39 -2.33 2.27; N 0.37 2.47 3.36; O -4.08 -0.19 -0.98; O -2.55 1.92 2.75; O -0.96 -0.16 4.19; Al -1.17 1.63 3.91; O -1.42 4.03 1.53; Al -4.70 1.17 0.05; O -4.81 -2.12 0.48", "rates": {"25 °C": {"log10_prefactor_per_s": 13.7, "log10_rate_once_there_per_s": 12.1, "log10_rate_at_1_bar_per_s": -57.4, "its_range_over_the_methods": [-63.6, -53.1], "free_energy_of_reaction_eV": 2.58}, "400 °C": {"log10_prefactor_per_s": 13.3, "log10_rate_once_there_per_s": 12.6, "log10_rate_at_1_bar_per_s": -22.8, "its_range_over_the_methods": [-25.5, -20.9], "free_energy_of_reaction_eV": 3.2}, "900 °C": {"log10_prefactor_per_s": 13.2, "log10_rate_once_there_per_s": 12.8, "log10_rate_at_1_bar_per_s": -10.9, "its_range_over_the_methods": [-12.5, -9.8], "free_energy_of_reaction_eV": 4.0}}}}, {"cell": 2, "atoms_M_and_X": [22, 76], "chosen_for": "low products", "outcome": "Once put beside the bond, the molecule falls apart with no barrier. It was let go from a structure that the potential had relaxed with the molecule held together, which is no minimum, and which r²SCAN+rVV10 at 400 eV puts about 2.8 eV over the free gas. The products' lowest form is 0.38 eV under the path's own end. M and X stay bonded in the products.", "over_the_free_gas_and_the_bare_film_eV": {"products": {"r²SCAN+rVV10": 0.11, "r²SCAN": 0.46, "rev-vdW-DF2": 0.39, "PBE0-D3(BJ)": -0.11}}, "r²SCAN+rVV10": {"zero-point_energies_to_add_eV": {"products": 0.17}, "bare_film": {"M's_neighbours_Å": "O 1.70, O 1.78, O 1.79, O 1.80", "X's_neighbours_Å": "Al 1.70, Al 1.71", "angles_at_X_from_M_degrees": [166], "distances_Å": {"M–X": 1.7}, "Bader_charges": {"M": 2.49, "X": -1.64}, "gap_at_Γ_eV": {"r²SCAN+rVV10": 3.76, "PBE0-D3(BJ)": 5.47}}, "products": {"distances_Å": {"M–X": 1.89, "M–Y": 2.65, "Y–H": 3.65, "X–H": 0.98}, "Bader_charges": {"M": 2.5, "X": -1.51, "Y": -0.85, "H": 0.64}, "Y's_neighbours_Å": "Al 2.16, Al 2.65, Al 2.70", "other_bonds_changed": {"made": {"Al–O": 2, "Al–Cl(Y)": 1}, "parted": {"Al–O": 1}}, "gap_at_Γ_eV": {"r²SCAN+rVV10": 3.89, "PBE0-D3(BJ)": 5.59}}, "atoms_about_M_in_the_products_Å": "Al(M) 0.00 0.00 0.00; O -0.11 1.33 1.16; O -0.97 -1.14 0.96; O -0.74 0.27 -1.62; O(X) 1.65 -0.09 -0.92; H(H) 1.43 0.42 -1.72; Cl(Y) 1.87 -0.85 1.68; O 0.82 2.87 -0.47; Al 3.29 -0.89 -1.12; Al 1.74 0.24 3.54; O 3.30 -2.43 -0.27; O 0.17 -2.37 3.47; N 3.19 -1.16 -3.03; O 3.29 2.56 -1.98; Al 1.77 -3.32 2.76; N 2.11 1.83 -4.22; O 4.60 -1.24 2.04; O 3.00 -2.55 3.82", "rates": {"25 °C": {"free_energy_of_reaction_eV": 0.74}, "400 °C": {"free_energy_of_reaction_eV": 1.36}, "900 °C": {"free_energy_of_reaction_eV": 2.16}}}}, {"cell": 2, "atoms_M_and_X": [23, 89], "chosen_for": "being typical", "outcome": "Once put beside the bond, the molecule falls apart with no barrier. It was let go from a structure that the potential had relaxed with the molecule held together, which is no minimum, and which r²SCAN+rVV10 at 400 eV puts about 3.5 eV over the free gas. M and X stay bonded in the products.", "over_the_free_gas_and_the_bare_film_eV": {"products": {"r²SCAN+rVV10": 2.9, "r²SCAN": 3.25, "rev-vdW-DF2": 3.02, "PBE0-D3(BJ)": 2.55}}, "r²SCAN+rVV10": {"zero-point_energies_to_add_eV": {"products": 0.16}, "bare_film": {"M's_neighbours_Å": "O 1.80, O 1.83, O 1.83, O 1.91, N 1.92", "X's_neighbours_Å": "Al 1.73, Al 1.76, Al 1.83", "angles_at_X_from_M_degrees": [114, 129], "distances_Å": {"M–X": 1.83}, "Bader_charges": {"M": 2.49, "X": -1.67}, "gap_at_Γ_eV": {"r²SCAN+rVV10": 3.76, "PBE0-D3(BJ)": 5.47}}, "products": {"distances_Å": {"M–X": 2.08, "M–Y": 2.77, "Y–H": 1.92, "X–H": 1.0}, "Bader_charges": {"M": 2.48, "X": -1.56, "Y": -0.86, "H": 0.64}, "Y's_neighbours_Å": "Al 2.32, Al 2.50, Al 2.52, Al 2.77, Al 2.84", "other_bonds_changed": {"made": {"Al–Cl(Y)": 3}}, "gap_at_Γ_eV": {"r²SCAN+rVV10": 4.03, "PBE0-D3(BJ)": 5.75}}, "atoms_about_M_in_the_products_Å": "Al(M) 0.00 0.00 0.00; O 0.24 1.70 0.49; O -0.12 0.46 -1.76; O 1.05 -1.50 -0.03; N -1.51 -1.06 -0.18; O(X) -0.15 -0.13 2.07; H(H) 0.60 0.53 2.03; Al -0.45 -2.54 -0.11; Al -1.59 -0.45 -2.05; Cl(Y) 2.38 0.53 1.31; Al -1.58 0.91 2.60; Al 1.99 2.48 0.10; Al -0.21 3.07 1.54; Al 0.69 -1.10 3.37; Al 3.87 0.45 -1.11; O 3.87 -1.17 -0.39; N -0.81 2.46 3.27; O 2.08 -0.08 3.72; N 3.86 2.06 -0.23; O -2.77 -0.02 3.49; O -0.57 -0.78 4.49; Al 3.76 -0.54 3.10; Al 4.53 1.84 1.43; N 5.13 0.16 2.06", "rates": {"25 °C": {"free_energy_of_reaction_eV": 3.52}, "400 °C": {"free_energy_of_reaction_eV": 4.15}, "900 °C": {"free_energy_of_reaction_eV": 4.96}}}}, {"cell": 2, "atoms_M_and_X": [32, 108], "chosen_for": "being typical", "outcome": "Once put beside the bond, the molecule falls apart with no barrier. It was let go from a structure that the potential had relaxed with the molecule held together, which is no minimum, and which r²SCAN+rVV10 at 400 eV puts about 4.3 eV over the free gas. The products' lowest form is 0.35 eV under the path's own end. M and X stay bonded in the products.", "over_the_free_gas_and_the_bare_film_eV": {"products": {"r²SCAN+rVV10": 2.7, "r²SCAN": 3.05, "rev-vdW-DF2": 2.82, "PBE0-D3(BJ)": 2.39}}, "r²SCAN+rVV10": {"zero-point_energies_to_add_eV": {"products": 0.19}, "bare_film": {"M's_neighbours_Å": "O 1.72, O 1.78, N 1.85, O 1.85", "X's_neighbours_Å": "Al 1.72, Al 1.79, Al 2.06", "angles_at_X_from_M_degrees": [109, 144], "distances_Å": {"M–X": 1.72}, "Bader_charges": {"M": 2.46, "X": -1.67}, "gap_at_Γ_eV": {"r²SCAN+rVV10": 3.76, "PBE0-D3(BJ)": 5.47}}, "products": {"distances_Å": {"M–X": 1.8, "M–Y": 2.34, "Y–H": 3.48, "X–H": 0.98}, "Bader_charges": {"M": 2.47, "X": -1.52, "Y": -0.89, "H": 0.63}, "Y's_neighbours_Å": "Al 2.30, Al 2.34, Al 2.50, Al 2.65", "other_bonds_changed": {"made": {"Al–Cl(Y)": 3}}, "gap_at_Γ_eV": {"r²SCAN+rVV10": 3.55, "PBE0-D3(BJ)": 5.26}}, "atoms_about_M_in_the_products_Å": "Al(M) 0.00 0.00 0.00; O 1.40 -1.08 -0.14; O(X) -0.72 0.04 -1.66; O 0.85 0.85 1.43; N -1.50 -0.98 0.58; H(H) -1.43 -0.62 -1.71; Cl(Y) 1.39 1.37 -1.29; Al 2.07 -0.59 1.52; Al -0.94 -1.22 2.31; O -2.30 1.46 0.73; N 0.74 -1.92 2.16; Al 0.59 -0.28 -2.99; Al -1.72 -2.56 -0.30; O 0.82 -2.01 -2.56; O 2.29 3.08 0.31; O -1.62 2.57 -2.37; N -1.91 -2.69 -2.15; O -3.17 -0.05 -2.43; Al -2.11 1.09 -3.23; Al 1.29 3.66 -1.15; O -0.83 0.15 -4.04; N 2.13 0.51 -3.64; Al 3.64 1.20 -2.68; O 0.92 3.46 -3.05; Al -3.28 -1.72 -3.11", "rates": {"25 °C": {"free_energy_of_reaction_eV": 3.34}, "400 °C": {"free_energy_of_reaction_eV": 3.96}, "900 °C": {"free_energy_of_reaction_eV": 4.77}}}}, {"cell": 3, "atoms_M_and_X": [48, 99], "chosen_for": "a low top", "outcome": "Once put beside the bond, the molecule falls apart with no barrier. It was let go from a structure that the potential had relaxed with the molecule held together, which is no minimum, and which r²SCAN+rVV10 at 400 eV puts about 2.3 eV over the free gas. M and X stay bonded in the products.", "over_the_free_gas_and_the_bare_film_eV": {"products": {"r²SCAN+rVV10": 1.08, "r²SCAN": 1.46, "rev-vdW-DF2": 1.17, "PBE0-D3(BJ)": 0.85}}, "r²SCAN+rVV10": {"zero-point_energies_to_add_eV": {"products": 0.17}, "bare_film": {"M's_neighbours_Å": "O 1.78, O 1.81, O 1.87, O 2.00, N 2.01", "X's_neighbours_Å": "Al 1.73, Al 1.81, Al 1.92", "angles_at_X_from_M_degrees": [102, 130], "distances_Å": {"M–X": 1.81}, "Bader_charges": {"M": 2.49, "X": -1.67}, "gap_at_Γ_eV": {"r²SCAN+rVV10": 3.9, "PBE0-D3(BJ)": 5.61}}, "products": {"distances_Å": {"M–X": 2.0, "M–Y": 2.65, "Y–H": 2.35, "X–H": 0.98}, "Bader_charges": {"M": 2.5, "X": -1.52, "Y": -0.86, "H": 0.63}, "Y's_neighbours_Å": "Al 2.26, Al 2.54, Al 2.65, Al 2.86", "other_bonds_changed": {"made": {"Al–Cl(Y)": 2, "Al–O": 1}}, "gap_at_Γ_eV": {"r²SCAN+rVV10": 3.76, "PBE0-D3(BJ)": 5.41}}, "atoms_about_M_in_the_products_Å": "Al(M) 0.00 0.00 0.00; O -0.05 -1.78 -0.54; O -1.28 1.36 0.01; O 0.33 0.52 -1.85; N -0.47 -0.05 1.93; O(X) 1.52 1.30 0.04; H(H) 2.28 0.72 -0.15; Cl(Y) 2.04 -1.22 1.16; Al -2.11 0.85 1.92; Al 1.18 2.16 -1.91; Al 0.91 0.70 2.94; Al 1.69 -2.63 -0.57; O 0.34 2.95 1.69; Al 2.01 2.56 1.20; O 0.23 3.51 -1.05; O 2.45 1.48 2.50; O 2.94 -0.03 -2.45; O 1.19 -0.81 3.78; O 2.94 2.47 -1.76; O 3.61 -2.56 -0.40; O 4.64 -0.20 -0.68; Al 4.28 1.19 -1.79; Al 4.53 -1.39 0.66; N 4.62 -0.51 2.37; O 3.24 -2.72 3.47", "rates": {"25 °C": {"free_energy_of_reaction_eV": 1.69}, "400 °C": {"free_energy_of_reaction_eV": 2.3}, "900 °C": {"free_energy_of_reaction_eV": 3.08}}}}], "run_times": ["r²SCAN+rVV10 relaxation of the film alone, in VASP, 3 runs (112 atoms): 139 to 190 s each on 16 vCPUs (AMD EPYC).", "a search for the reaction's paths with the learned potential PET-MAD and D3(BJ), 3 runs (114 atoms): 4,429 to 8,975 s each on 8 vCPUs (AMD EPYC, Intel Xeon).", "r²SCAN+rVV10 search for the saddle and its two sides, in VASP, with the learned potential PET-MAD choosing the steps, 6 runs (114 atoms): 349 to 1,461 s each on 16 vCPUs (AMD EPYC, Intel Xeon).", "r²SCAN+rVV10 relaxation of the products, in VASP, with the learned potential PET-MAD choosing the steps, 6 runs (114 atoms): 161 to 897 s each on 16 vCPUs (AMD EPYC, Intel Xeon).", "single points in r²SCAN+rVV10, then rev-vdW-DF2, then r²SCAN, then PBE0-D3(BJ), in VASP, 12 runs (2 to 114 atoms): 176 to 1,598 s each on 16 vCPUs (AMD EPYC, Intel Xeon).", "r²SCAN+rVV10 vibrations of the reacting atoms, by finite differences, in VASP, 14 runs (112 to 114 atoms): 389 to 1,415 s each on 16 vCPUs (AMD EPYC, Intel Xeon).", "r²SCAN+rVV10 single points with no spin, opposed spins and as a triplet, in VASP, 7 runs (114 atoms): 347 to 1,076 s each on 16 vCPUs (AMD EPYC, Intel Xeon).", "r²SCAN+rVV10 relaxation of the film once the gas is taken out, in VASP, with the learned potential PET-MAD choosing the steps, 6 runs (112 atoms): 207 to 419 s each on 16 vCPUs (AMD EPYC, Intel Xeon).", "r²SCAN+rVV10 relaxation and vibrations of the free gas, in VASP (2 atoms): 303 s on 16 vCPUs (Intel Xeon)."]}